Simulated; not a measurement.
{"formula": "Sb2TeSe2", "space_group": "R3m", "property": "vacancy", "of": {"defect": "Te vacancy", "charge": 0}, "method": {"name": "r²SCAN+rVV10 supercell, relaxed in a fixed cell", "program": "dft", "known_error": "In 25 pure metals the vacancy's energy was 0.3 eV from the measured one on average and up to 1.1 eV off, and five vacancies other than O's in compounds with a gap were 0.2 to 1.1 eV too low; no alloy or metallic compound was checked, and of magnetic compounds only two oxides, whose O vacancies were 0.3 and 0.9 eV too high."}, "notes": ["It is in a supercell of 60 atoms that repeats every 12.3 Å.", "In the compound the chemical potential of Te is at most its element's, and wherever it is lower, the vacancy costs less by as much.", "Only the neutral defect was calculated, though in a crystal with a gap a charged one may cost less.", "The values leave out spin–orbit coupling.", "The remaining notes are on the crystal's structure and ground state.", "The ground state's two gaps alone don't show whether spin–orbit coupling has inverted the bands.", "Without spin–orbit coupling, a narrow gap in r²SCAN+rVV10 of a compound of Sb, Te, Hg or Tl can be too wide as well as too narrow.", "With spin–orbit coupling a gap in r²SCAN+rVV10 is usually too narrow, unless the bands are inverted, so it needn't be nearer the real one than the gap without."], "caution": "The crystal's structure or ground state is in some doubt; see the notes after the results.", "structure": {"cell": {"a": 4.116, "c": 29.679}, "sites": [["Sb", "3a", 0, 0, 0], ["Sb", "3a", 0, 0, 0.2097], ["Te", "3a", 0, 0, 0.3928], ["Se", "3a", 0, 0, 0.6041], ["Se", "3a", 0, 0, 0.8258]], "relaxed_in": "r²SCAN+rVV10", "starting_structure": "a calculated one from the Materials Project"}, "values": {"formation_energy_with_its_atom_put_in_its_element_eV": 1.51, "the_same_with_no_atom_moved_eV": 1.82, "element_as": "trigonal Te (space group P3_121)", "change_of_net_moment_muB": 0.0}, "ground_state": {"method": "r²SCAN+rVV10", "program": "dft", "energy_above_hull_meV_per_atom": 9, "magnetic_order": "none"}, "notes_on_the_results": {"notes": ["Relaxing moves the nearest atoms: 3 Sb by between 0.34 Å inwards and 0.13 Å outwards. The only distance that shortens by 0.4 Å or more, to under 3.6 Å, is Sb–Sb, from 4.12 to 3.37 Å.", "The crystal's gap in r²SCAN+rVV10 is 0.55 eV, and the vacancy leaves no level deep in it, and no free electrons or holes. Its filled levels lie in the valence band or near it, so any electrons that it frees lie that low, which doesn't rule out a deep donor.", "A learned potential (PET-OMat) gave DFT its first guess, and found no other low minimum by pushing the atoms around this vacancy. DFT also started from the undistorted crystal, and that gave the form that counts. Also relaxed: the same site from its first guess, 0.05 eV higher (its largest move is Sb's 0.36 Å).", "The remaining notes are on the crystal's structure and ground state.", "Learned potentials relaxed some other structures of this formula and put them higher, and DFT didn't calculate them, so one may still be lower."]}, "run_times": {"this_property": ["The learned potential PET-OMat, relaxations of a supercell with a vacancy (59 atoms, 1 defect position): 27 s on 16 vCPUs (Intel Xeon).", "r²SCAN+rVV10 relaxation in a fixed cell, 3 runs (8 k-points): from 97 s (60 atoms, 7 steps) to 2.9 min (59 atoms, 13 steps) on 16 vCPUs (AMD EPYC), summing to 6.8 min.", "r²SCAN+rVV10 single point, 7 runs (59 atoms): from 50 s (8 k-points) to 1.9 min (8 k-points, spin-polarised) on 16 vCPUs (AMD EPYC), summing to 11 min.", "r²SCAN+rVV10 single point, 2 runs (5 atoms): 12 s (96 k-points) and 25 s (324 k-points) on 4 vCPUs (AMD EPYC).", "Together these used 4.8 vCPU-hours.", "Its runs, timed or not, include those on the perfect crystal, but not any shared ones behind its element's energy."]}}